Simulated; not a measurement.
{"formula": "MoPO4", "space_group": "Cmcm", "property": "band gap and magnetic moments under pressure", "method": {"name": "r²SCAN+U (U = 2.7 eV on Mo), from cells of slightly less and more volume with the shape and atoms relaxed, at 0 K", "program": "dft", "known_error": "In our tests of r²SCAN on nine mostly stiff crystals without moments, the gap's dE/d ln V was on average 1.0 eV from the measured one and its dE/dP 7 meV per GPa, though a soft crystal's error per GPa can be many times that, and those tests say nothing of a magnet's slopes."}, "notes": ["The remaining notes are on the crystal's structure and ground state.", "The gap in r²SCAN+U may be too narrow, but a U on Mo or W can also open a gap in a crystal that is really a metal.", "r²SCAN+U can choose the wrong magnetic order, or give one to a crystal that really has none."], "caution": "The crystal's structure or ground state is in some doubt; see the notes after the results.", "values": {"gap_slope_with_pressure_meV_per_GPa": 23.8, "gap_slope_with_log_volume_eV": -2.52, "least_direct_gap_slope_with_log_volume_eV": -2.52, "log_moment_slope_with_log_volume": 0.12, "hydrostatic_bulk_modulus_GPa": 106}, "structure": {"cell": {"a": 5.301, "b": 8.093, "c": 6.625}, "sites": [["Mo", "4a", 0, 0, 0], ["P", "4c", 0, 0.352, 0.25], ["O", "8f", 0, 0.2538, 0.0567], ["O", "8g", 0.2401, 0.4667, 0.25]], "relaxed_in": "r²SCAN+U (U = 2.7 eV on Mo)", "starting_structure": "a calculated one from the Alexandria database"}, "ground_state": {"method": "r²SCAN+U", "program": "dft", "energy_above_hull_meV_per_atom": 0, "band_gap_eV": 3.81, "magnetic_order": "antiferromagnetic"}, "notes_on_the_results": {"notes": ["With 2% less and more volume (steps of 0.02 in ln V), and the shape and atoms relaxed, in the same magnetic order, the pressure changes by +2.16 and −2.07 GPa, which is a bulk modulus of 106 GPa. Each 1% of volume changes a by 0.01%, b by 0.59% and c by 0.40%.", "The r²SCAN+U gap changes by +49 meV when squeezed and by −52 meV when stretched, so dE/d ln V is −2.52 eV and dE/dP is 23.8 meV per GPa.", "The gap stays direct, so the least direct gap has nearly the same slope.", "The integral of the spin density's size, which is 0.50 μB per atom, changes by −0.24% when squeezed and by +0.24% when stretched, so d ln m/d ln V is 0.12.", "The remaining notes are on the crystal's structure and ground state.", "Learned potentials relaxed some other structures of this formula and put them higher, and DFT didn't calculate them, so one may still be lower.", "The lowest calculated mixture of competing phases rests on the fitted energy of Mo, with which that metal's compounds are usually off by 0.1 eV for each of its atoms, and seldom by over 0.3. Alloys and other metal-rich compounds of Mo are left out in r²SCAN+U, and one of them might lower the mixture.", "A U works against bonds between atoms of Mo or W, and favours moments in their place. In this crystal, atoms of Mo or W have moments, and their polyhedra share edges or faces. Not all such neighbours really bond. But if these do, their moments, their couplings and the gap may be false, and a form with shorter bonds may be more stable. An oxide may also seem much more stable than it is: of 36 with such moments, the U lowered the energy above the hull in 28, and by over 100 meV per atom in 11."]}, "run_times": {"this_property": ["r²SCAN+U relaxation in a fixed cell, 7 runs (24 atoms, 144 k-points, spin-polarised): from 20 s (1 step) to 43 s (5 steps) on 16 vCPUs (AMD EPYC), summing to 3.7 min.", "r²SCAN+U single point with band energies, 3 runs (24 atoms, 144 k-points, bands at 57 k-points, spin-polarised): 20 to 29 s each on 16 vCPUs (AMD EPYC), summing to 72 s.", "Together these used 78 vCPU-minutes."]}}